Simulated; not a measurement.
{"formula": "GaSnSbO6", "space_group": "P-31c", "property": "band gap under pressure", "method": {"name": "r²SCAN, from cells of slightly less and more volume with the shape and atoms relaxed, at 0 K", "program": "dft", "known_error": "In our tests of r²SCAN on nine mostly stiff crystals without moments, the gap's dE/d ln V was on average 1.0 eV from the measured one and its dE/dP 7 meV per GPa, though a soft crystal's error per GPa can be many times that."}, "notes": ["The slopes leave out spin–orbit coupling, which can change them.", "The remaining notes are on the crystal's structure and ground state.", "The gap of an oxide of Zn, Cd, In or tetravalent Sn in r²SCAN is often half the real one."], "values": {"gap_slope_with_pressure_meV_per_GPa": 54.8, "gap_slope_with_log_volume_eV": -11.3, "least_direct_gap_slope_with_log_volume_eV": -11.2, "hydrostatic_bulk_modulus_GPa": 207}, "structure": {"cell": {"a": 5.071, "c": 8.902}, "sites": [["Ga", "2c", "1/3", "2/3", 0.25], ["Sn", "2b", 0, 0, 0], ["Sb", "2d", "2/3", "1/3", 0.25], ["O", "12i", 0.0008, 0.3435, 0.1304]], "relaxed_in": "r²SCAN", "starting_structure": "a calculated one from the Alexandria database"}, "ground_state": {"method": "r²SCAN", "program": "dft", "energy_above_hull_meV_per_atom": 50, "band_gap_eV": 1.95, "band_gap_with_spin_orbit_eV": 1.95, "magnetic_order": "none"}, "notes_on_the_results": {"notes": ["With 2% less and more volume (steps of 0.02 in ln V), and the shape and atoms relaxed, the pressure changes by +4.32 and −3.95 GPa, which is a bulk modulus of 207 GPa. Each 1% of volume changes a by 0.27% and c by 0.47%.", "The r²SCAN gap changes by +228 meV when squeezed and by −225 meV when stretched, so dE/d ln V is −11.33 eV and dE/dP is 54.8 meV per GPa.", "The least direct gap changes by +225 meV when squeezed and by −222 meV when stretched, so its dE/d ln V is −11.19 eV and its dE/dP is 54.1 meV per GPa."]}, "run_times": {"this_property": ["r²SCAN relaxation in a fixed cell, 5 runs (18 atoms, 320 k-points): from 9 s (1 step) to 15 s (4 steps) on 16 vCPUs (AMD EPYC), summing to 59 s.", "r²SCAN single point with band energies, 3 runs (18 atoms, 48 k-points, bands at 26 k-points): 11 to 12 s each on 4 vCPUs (AMD EPYC), summing to 34 s.", "Together these used 18 vCPU-minutes."]}}